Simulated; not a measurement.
{"material": "amorphous As₁₉S₄₄Se₃₇", "nominal_atomic_percent": {"As": 19.0, "S": 44.0, "Se": 37.0}, "how_its_cells_were_made": "A learned potential (a NEP) cooled 6 melts of about 100 atoms (starting temperature 1200 K) at 0.7 K/ps, under 0.3 GPa, and another, PET-MAD, annealed them. VASP, in r²SCAN+rVV10 without spin, then relaxed each glass's atoms and volume at 0 K. The melts were cooled under a load, which was chosen to bring six trial glasses near their measured densities. So fast a quench leaves more disorder than a real glass has, and the composition may really crystallise or unmix.", "cells": 6, "density": {"method": "The volume that VASP's r²SCAN+rVV10 gave after the learned potential's quench.", "known_error": "It was about 4% under the measured density in 32 chalcogenide glasses and films.", "g_per_cm3": 3.31}, "thermal_conductivity": {"method": "Calculated by the harmonic theory of Allen and Feldman, in r²SCAN+rVV10 without spin, by our plane-wave PAW DFT code. That relaxed each cell's atoms again at its volume, to 0.003 eV/Å, and found its force constants by perturbation theory, at 300 eV and Γ. They were interpolated to 4×4×4 wavevectors, with the long-ranged forces of the Born charges. A mode's diffusivity sums its couplings to the others by the heat flux, and we gave that sum's delta function a Gaussian's standard deviation of 0.44 to 0.52 meV, which is four spacings of the lower half of the modes. The modes have Bose–Einstein statistics, and the structure is frozen at every temperature. Anharmonicity, the long free paths of sound waves, any electrons' heat and a film's interfaces are left out.", "known_error": "It usually reads low, and it failed its check on changes. For about 35 chalcogenide glasses and films at room temperature, it gave a median of about 0.75 of the measured value, and 0.6 to 1.15 for eight in ten. Most bulk selenides read about 0.7, as did Ge₂Sb₂Te₅, the best-measured film, while one laboratory's films and two Te-rich glasses mostly read high. It followed the changes among bulk Ge–Ga–Se glasses, but among like tellurides it did worse than assuming none. Other temperatures are unchecked, and many such glasses soften or crystallise below 600 K.", "numerical_tests": "In tests on about ten chalcogenide cells, another k-point moved the value at 300 K by up to 4%, and the recommended 500 eV by about 1% at most. Leaving out the Born charges' forces lowered it by 2 to 6%. VASP's force constants, with our own sum, gave 7% more in one cell. Twice the atoms moved GeSe₂'s by −1 ± 3%.", "cautions": ["Some of these results are doubtful; see the notes after them."], "at_300_k_w_per_m_k": 0.133, "its_standard_error_over_the_cells": 0.005, "by_cell_at_300_k_w_per_m_k": {"1": 0.141, "2": 0.149, "3": 0.118, "4": 0.134, "5": 0.119, "6": 0.134}, "thermal_diffusivity_at_300_k_mm2_per_s": 0.101, "by_temperature_w_per_m_k": {"100 K": 0.122, "150 K": 0.128, "200 K": 0.13, "250 K": 0.132, "300 K": 0.133, "400 K": 0.133, "500 K": 0.134, "600 K": 0.134}, "notes_on_the_results": {"cautions": ["In cell 4, some interpolated modes away from Γ are imaginary, and are left out."]}}, "minimum_thermal_conductivity": {"method": "Cahill and Pohl's formula, for comparison, with the speeds of sound from Voigt's averages of VASP's r²SCAN+rVV10 elastic constants. For those a learned potential proposed how the ions follow a strain.", "known_error": "It reads high. For about 35 chalcogenides, the value at 300 K was a median 1.3 times the measured one, and 1.1 to 2.1 for eight in ten. Such cells' Young's moduli average about 14% under the measured ones, so the speeds are probably a little low.", "longitudinal_and_transverse_speeds_km_per_s": [2.2, 1.14], "at_300_k_w_per_m_k": 0.26, "at_high_temperature_w_per_m_k": 0.27}, "thermodynamics": {"method": "Our harmonic sums over the same r²SCAN+rVV10 modes of our DFT code, at constant volume.", "known_error": "They weren't checked against measurements. They leave out anharmonicity, expansion, the glass transition and the configurational entropy.", "heat_capacity_j_per_g_k": {"100 K": 0.267, "150 K": 0.328, "200 K": 0.363, "250 K": 0.384, "300 K": 0.398, "400 K": 0.412, "500 K": 0.419, "600 K": 0.423}, "vibrational_entropy_at_300_k_j_per_k_and_mole_of_atoms": 38.2, "zero_point_energy_mev_per_atom": 33.4}, "vibrations": {"method": "Our sums over the same harmonic r²SCAN+rVV10 modes and Allen–Feldman diffusivities of our DFT code, with the cells pooled. A participation ratio is 1 where all atoms share a mode's energy equally.", "known_error": "They weren't checked against measurements. In four cells of various glasses, VASP's wavenumbers agreed within about 5 cm⁻¹ (root mean square). So small a cell describes the lowest band poorly, and overstates a localised mode's participation ratio.", "columns": ["per cent of the modes", "their mean diffusivity in mm²/s", "per cent of the conductivity at 300 K", "their mean participation ratio at Γ", "per cent of the infrared intensity at Γ, by the Born charges of every cell"], "by_wavenumber_per_cm": {"0 to 50": [17.0, 0.286, 52.5, 0.43, 1.3], "50 to 100": [20.3, 0.143, 31.1, 0.4, 3.5], "100 to 150": [13.9, 0.07, 10.3, 0.29, 6.1], "150 to 200": [9.9, 0.026, 2.6, 0.14, 7.9], "200 to 250": [9.5, 0.014, 1.3, 0.08, 17.6], "250 to 300": [6.9, 0.008, 0.5, 0.06, 14.4], "300 to 350": [8.1, 0.012, 0.9, 0.06, 29.2], "350 to 400": [9.1, 0.01, 0.7, 0.06, 14.2], "400 to 450": [1.9, 0.001, 0.0, 0.03, 2.2], "450 to 500": [2.6, 0.002, 0.0, 0.03, 2.2], "500 to 550": [0.8, 0.001, 0.0, 0.02, 1.4]}}, "dielectric_response": {"method": "Perturbation theory in r²SCAN+rVV10 by our DFT code, on one shifted k-point, with the ions' part from the harmonic modes at Γ. One soft mode can dominate that part in a cell, so these are medians over every cell.", "known_error": "These weren't checked against measurements, and defect levels in a quenched cell's gap can inflate them. In 99 chalcogenide cells the electronic constant was a median 6% above that of a method in VASP, and the static one 9%. In cells 1 and 2, the program warned that the k-points may be too few for this response.", "electronic_dielectric_constant": 6.18, "static_dielectric_constant": 7.61, "mean_born_charges_e": {"As": 1.73, "S": -0.58, "Se": -0.21}}, "run_times": ["r²SCAN+rVV10 relaxation, perturbation theory with a field and Allen–Feldman sums in our DFT code, 6 runs (97 to 103 atoms): 738 to 975 s each on 16 vCPUs (AMD EPYC)."]}